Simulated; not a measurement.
{"formula": "Sc3HfCo4", "space_group": "Pmmm", "property": "surface energy and work function", "of": {"face": "(0 1 1)", "terminations": ["Sc (out of ScCo), with ScCo at 1.01 Å and HfCo at 1.99 Å beneath it as cut", "Co (out of ScCo), with ScCo at 1.01 Å and HfCo at 1.99 Å beneath it as cut"]}, "method": {"name": "r²SCAN on a slab", "program": "dft", "known_error": "In our r²SCAN tests on four faces of Fe and Ni, work functions were 0.25 to 1.0 eV too low, and Fe's mean surface energy matched measurement; other magnets' are untested."}, "notes": ["The slab was started in the crystal's magnetic order, and no other was tried at the face.", "The surface stress is rough: in our test on one face of a metal, it went from 0.8 to 1.9 N/m with the mesh and the thickness.", "The moments are sizes, for each element's outermost atoms, however deep those lie. Each is within a sphere whose radius is about 0.4 of its atom's shortest bond, so a change in that bond at the face changes the value by that alone.", "The cut shares one plane's atoms unevenly between the two sides, and a face that ends in a whole plane can have very different values.", "The cut breaks 32.0 Sc–Co (2.72 to 2.77 Å), 12.8 Co–Co (3.11 to 3.19 Å), 6.4 Hf–Co (2.72 Å), 6.4 Sc–Hf (3.16 Å) and 6.4 Sc–Sc (3.13 Å) bonds per nm², for the two new faces together.", "The slab's two sides differ, so its energy and stress are their means, and any pair of numbers is in the order of the terminations.", "The slab is bare and stoichiometric. A learned potential (PET-OMat) chose its cut and starting positions, from which r²SCAN relaxed it, with its middle held. A reconstruction may have been missed, and no other thickness was tried.", "The values leave out spin–orbit coupling.", "The remaining notes are on the crystal's structure and ground state.", "r²SCAN can give a metal moments that are too large, or that the real one lacks, and can choose the wrong order."], "values": {"mean_surface_energy_J_per_m2": 2.25, "work_function_eV": [3.44, 3.99], "mean_tensile_surface_stress_averaged_over_directions_N_per_m": 0.7, "outer_atoms_move_out_from_slab_middle_A": [{"Sc": -0.07}, {"Co": -0.21}], "moment_within_spheres_of_topmost_atoms_μB": [{"Sc": 0.32, "Co": 1.26}, {"Sc": 0.37, "Co": 1.5}], "their_moment_within_spheres_in_the_crystal_μB": [{"Sc": 0.36, "Co": 1.15}, {"Sc": 0.33, "Co": 1.15}]}, "structure": {"cell": {"a": 3.14, "b": 4.447, "c": 8.902}, "sites": [["Sc", "1a", 0, 0, 0], ["Sc", "2r", 0, 0.5, 0.2474], ["Hf", "1c", 0, 0, 0.5], ["Co", "1f", 0.5, 0.5, 0], ["Co", "1h", 0.5, 0.5, 0.5], ["Co", "2s", 0.5, 0, 0.2563]], "relaxed_in": "r²SCAN", "starting_structure": "a calculated one from the Alexandria database", "slab": {"atoms": 24, "thickness_A": 11.9, "surface_cell": {"a": 3.14, "b": 9.95, "gamma": 90.0}}}, "ground_state": {"method": "r²SCAN", "program": "dft", "energy_above_hull_meV_per_atom": 0, "magnetic_order": "ferromagnetic"}, "notes_on_the_results": {"notes": ["Another cut of this face gives 2.22 J/m², as the mean of its two sides.", "Another cut of this face gives 2.26 J/m²."]}, "run_times": {"this_property": ["The learned potential PET-OMat, first guess at the structure, which DFT may not use (8 atoms): 9 s on 4 vCPUs (AMD EPYC).", "The learned potential PET-OMat, screening and relaxations of candidate slabs, 3 runs (at most 96 atoms): from 24 s (1 face) to 2.4 min (12 faces) on 16 vCPUs, summing to 3.3 min.", "r²SCAN relaxation in a fixed cell, 5 runs (spin-polarised, cell with vacuum): from 43 s (16 atoms, 108 k-points, 5 steps) to 12 min (24 atoms, 48 k-points, 7 steps) on 16 vCPUs, summing to 24 min.", "r²SCAN single point, 9 runs (spin-polarised): from 32 s (8 atoms, 1,836 k-points) to 7.1 min (48 atoms, 54 k-points, cell with vacuum) on 16 vCPUs, summing to 25 min.", "Together these used 14 vCPU-hours.", "These runs were for 5 cuts of its faces together."]}}